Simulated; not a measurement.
{"material": "Ti₂AlN on AlN(10-10)", "family": "contacts to nitride semiconductors", "design": {"semiconductor": "AlN", "face": "(10-10)", "contact": "Ti2AlN"}, "name": "Ti₂AlN on AlN(10-10)", "semiconductor": "AlN", "semiconductor_face": "(10-10)", "contact": "Ti2AlN", "contact_structure": "MAX phase", "contact_space_group": "P6_3/mmc", "spin": "none, so any magnetic order is left out", "terminating_element": null, "segregated_element": null, "method": "Periodic cells of alternating semiconductor and contact, each with two interfaces and its own orientation of the contact, which takes the strain. The learned potential PET-MAD chose each cell's endings and arrangement. Our DFT code then relaxed all but the semiconductor's middle in r²SCAN (PAW, 480 eV). A barrier joins r²SCAN's Fermi level to the bulk's HSE06 band edges through the electrostatic potential in that middle, with spin–orbit coupling in the valence edge. It and the interface energy are means of the cell's two interfaces. The interface energy is against the bulk semiconductor and the strained contact, whose strain energy is the learned potential's, at the chemical potentials given, which are in the middle of any range that is left free, and against the pure element for any added atoms. That with no reservoir has each cell at the potentials that favour it least, of those that the two crystals allow. A relaxation has settled once its forces are under 0.12 eV/Å and the next step promises under 0.03 eV, or once they are under 0.35 eV/Å and two steps have gained under 0.03 eV.", "check_against_measurements": {"summary": "This method failed its comparison with measurements on such contacts. Against published electron barriers of 13 contacts on GaN and AlN, it was 1.16 eV off (root mean square), though studies of n-type and p-type layers differ by more than that among themselves. Within one study, the difference between two contacts was 1.00 eV off, which is worse than the 0.42 eV of predicting none. AlGaN₂, BN, most compounds and interface energies are unchecked. That comparison came before the search was made to favour stoichiometric faces, and a rerun of most of its cases was still worse than predicting none. The calculated gaps of GaN and AlN are 3.15 and 5.61 eV, against a measured 3.43 (Liu et al., MRS Proceedings) and 6.02 (Physical Review B 82, 075208, 2010). So these values are this method's, and aren't known to be a real contact's.", "properties": {}}, "notes": ["with one cell, the barrier is that of the arrangement found, and another search could give a different one", "every interface is clean and at 0 K; the search lets the outer 3 to 4 Å of each crystal mix, which for a reactive metal can take up most or all of the contact, as that may be only 11 Å thick", "the search is short and can miss the lowest arrangement, and the barriers have no image lowering or band bending", "the k-mesh is shifted to leave out the zone's centre, so states at a band's very edge aren't sampled; a negative barrier means that the Fermi level lies in the band, and its size is rough", "VASP supplied the band edges' small steps from the k-mesh to the true extrema, and the spin–orbit shift"], "electron_barrier_eV": 3.05, "hole_barrier_eV": 2.56, "hse06_band_gap_eV": 5.61, "interface_energy_J_per_m2": 0.14, "interface_energy_with_no_reservoir_J_per_m2": 3.53, "values_are": "means over the cells", "cells_without_a_result": 0, "barrier_standard_error_eV": 0.27, "barrier_standard_error_is": "from the 0.27 eV by which such a contact's cells usually scatter", "chemical_potentials_against_the_elements_eV": {"Al": -1.63, "N": -1.63, "Ti": -0.96}, "cells": [{"contact_face": "(0001)", "contact_strains_percent": [4.3, -3.5], "area_angstrom2": 30.9, "formula": "Al40N48Ti24", "electron_barrier_eV": 3.05, "hole_barrier_eV": 2.56, "interface_energy_J_per_m2": 0.14, "rough_electron_barriers_at_the_semiconductors_upper_and_lower_faces_from_the_field_in_its_middle_eV": [2.99, 3.1], "k_mesh": [6, 6, 1], "largest_force_eV_per_angstrom": 0.1, "relaxation_settled": true, "thickest_mixed_layer_angstrom": 0.0, "contact_atoms": 44, "contact_atoms_over_3.6_angstrom_from_the_semiconductors": 24, "structure_from_the_learned_potential": {"lattice_angstrom": [[3.106, 4.974, 0.0], [-3.106, 4.974, 0.0], [1.553, 2.397, 40.786]], "species": ["Ti", "Ti", "Ti", "Ti", "N", "N", "N", "N", "Ti", "Ti", "Ti", "Ti", "N", "N", "N", "N", "Al", "Al", "Al", "Al", "N", "N", "Al", "N", "Al", "N", "Al", "N", "Al", "N", "Al", "N", "Al", "N", "Al", "N", "Al", "N", "Al", "N", "Al", "N", "Al", "N", "Al", "N", "Al", "N", "Al", "N", "Al", "N", "Al", "N", "Al", "N", "Al", "N", "Al", "N", "Al", "N", "N", "N", "Al", "Al", "Al", "Al", "N", "N", "N", "N", "Al", "Al", "Al", "Al", "N", "N", "N", "N", "Ti", "Ti", "Ti", "Ti", "N", "N", "N", "N", "Ti", "Ti", "Ti", "Ti", "Al", "Al", "Al", "Al", "Ti", "Ti", "Ti", "Ti", "N", "N", "N", "N", "Ti", "Ti", "Ti", "Ti", "Al", "Al", "Al", "Al"], "cartesian_positions_angstrom": [[-1.557, 5.115, -13.475], [1.549, 5.104, -13.468], [-0.004, 7.607, -13.424], [-0.004, 2.633, -13.424], [-1.556, 6.815, -12.347], [1.55, 6.807, -12.34], [-0.017, 4.274, -12.296], [0.01, 9.247, -12.294], [0.007, 5.856, -11.198], [-0.014, 0.882, -11.198], [-1.554, 3.454, -10.867], [1.553, 3.387, -10.726], [-1.554, 5.353, -10.132], [1.551, 5.295, -10.13], [-1.554, 3.086, -8.64], [1.552, 3.085, -8.626], [-1.554, 4.949, -8.362], [1.552, 4.961, -8.347], [-0.009, 2.497, -7.702], [0.007, 7.47, -7.702], [-0.003, 5.582, -7.557], [0.001, 0.608, -7.557], [-0.001, 4.98, -5.784], [-0.001, 3.084, -5.871], [0.001, 0.006, -5.784], [-0.0, 8.058, -5.871], [-1.553, 2.501, -4.931], [1.553, 5.576, -4.931], [1.553, 2.501, -4.931], [-1.553, 5.576, -4.931], [1.553, 4.988, -3.138], [1.553, 3.089, -3.138], [-1.553, 4.988, -3.138], [-1.553, 3.089, -3.138], [0.0, 2.501, -2.242], [0.0, 0.602, -2.242], [0.0, 7.475, -2.242], [0.0, 5.576, -2.242], [0.0, 0.014, -0.448], [0.0, 8.062, -0.448], [0.0, 4.988, -0.448], [0.0, 3.089, -0.448], [1.553, 2.501, 0.448], [-1.553, 5.576, 0.448], [-1.553, 2.501, 0.448], [1.553, 5.576, 0.448], [-1.553, 4.988, 2.242], [-1.553, 3.089, 2.242], [1.553, 4.988, 2.242], [1.553, 3.089, 2.242], [0.0, 7.475, 3.138], [0.0, 5.576, 3.138], [0.0, 2.501, 3.138], [0.0, 0.602, 3.138], [0.0, 4.988, 4.931], [0.0, 3.089, 4.931], [0.0, 0.014, 4.931], [0.0, 8.062, 4.931], [-1.553, 2.5, 5.812], [1.553, 5.575, 5.845], [1.553, 2.5, 5.812], [-1.553, 5.575, 5.845], [-1.552, 3.089, 7.603], [1.554, 3.089, 7.603], [-1.552, 4.986, 7.642], [1.554, 4.986, 7.642], [0.001, 7.471, 8.469], [0.001, 2.497, 8.469], [0.001, 5.573, 8.573], [0.001, 0.599, 8.573], [0.003, 8.069, 10.247], [0.003, 3.095, 10.247], [0.004, 4.988, 10.386], [0.002, 9.962, 10.386], [-1.55, 7.476, 11.087], [1.556, 7.474, 11.087], [-1.55, 5.6, 11.334], [1.556, 5.599, 11.336], [-1.555, 3.223, 12.769], [1.551, 3.22, 12.77], [-1.55, 5.087, 13.378], [1.555, 5.082, 13.39], [-0.0, 7.634, 13.877], [-0.002, 2.66, 13.877], [-0.002, 4.231, 14.962], [-0.005, 9.205, 14.962], [1.551, 6.669, 14.982], [-1.555, 6.668, 14.982], [-0.002, 5.872, 16.074], [-0.002, 0.899, 16.074], [-1.556, 3.393, 16.134], [1.549, 3.392, 16.135], [-0.002, 2.591, 18.335], [-1.555, 5.081, 18.331], [1.551, 5.08, 18.331], [-0.002, 7.564, 18.335], [-0.002, 0.901, 20.569], [-1.555, 3.388, 20.562], [1.551, 3.388, 20.562], [-0.002, 5.875, 20.569], [1.55, 6.694, 21.722], [-0.003, 9.18, 21.723], [-0.003, 4.206, 21.723], [-1.556, 6.694, 21.722], [-0.003, 2.537, 22.881], [-1.556, 5.024, 22.875], [1.55, 5.024, 22.875], [-0.003, 7.511, 22.882], [-0.003, 0.853, 25.11], [-1.556, 3.339, 25.108], [1.547, 3.339, 25.108], [-0.004, 5.828, 25.108]]}, "structure_relaxed_in_r2scan": {"lattice_angstrom": [[3.106, 4.974, 0.0], [-3.106, 4.974, 0.0], [1.553, 2.387, 40.828]], "species": ["Ti", "Ti", "Ti", "Ti", "N", "N", "N", "N", "Ti", "Ti", "Ti", "Ti", "N", "N", "N", "N", "Al", "Al", "Al", "Al", "N", "N", "Al", "N", "Al", "N", "Al", "N", "Al", "N", "Al", "N", "Al", "N", "Al", "N", "Al", "N", "Al", "N", "Al", "N", "Al", "N", "Al", "N", "Al", "N", "Al", "N", "Al", "N", "Al", "N", "Al", "N", "Al", "N", "Al", "N", "Al", "N", "N", "N", "Al", "Al", "Al", "Al", "N", "N", "N", "N", "Al", "Al", "Al", "Al", "N", "N", "N", "N", "Ti", "Ti", "Ti", "Ti", "N", "N", "N", "N", "Ti", "Ti", "Ti", "Ti", "Al", "Al", "Al", "Al", "Ti", "Ti", "Ti", "Ti", "N", "N", "N", "N", "Ti", "Ti", "Ti", "Ti", "Al", "Al", "Al", "Al"], "cartesian_positions_angstrom": [[-1.554, 5.145, -13.508], [1.552, 5.106, -13.48], [-0.005, 7.634, -13.433], [0.003, 2.66, -13.432], [-1.554, 6.842, -12.393], [1.552, 6.833, -12.324], [-0.034, 4.301, -12.305], [0.032, 9.275, -12.306], [0.054, 5.88, -11.182], [-0.057, 0.906, -11.182], [-1.554, 3.528, -11.014], [1.551, 3.292, -10.664], [-1.554, 5.469, -10.145], [1.552, 5.227, -10.143], [-1.553, 3.1, -8.624], [1.552, 3.08, -8.587], [-1.554, 4.957, -8.394], [1.552, 4.953, -8.348], [-0.019, 2.496, -7.708], [0.018, 7.469, -7.708], [-0.001, 5.582, -7.559], [0.0, 0.609, -7.559], [-0.002, 4.979, -5.797], [-0.001, 3.084, -5.854], [0.002, 0.006, -5.797], [0.001, 8.057, -5.854], [-1.553, 2.501, -4.931], [1.553, 5.576, -4.931], [1.553, 2.501, -4.931], [-1.553, 5.576, -4.931], [1.553, 4.988, -3.138], [1.553, 3.089, -3.138], [-1.553, 4.988, -3.138], [-1.553, 3.089, -3.138], [0.0, 2.501, -2.242], [0.0, 0.602, -2.242], [0.0, 7.475, -2.242], [0.0, 5.576, -2.242], [0.0, 0.014, -0.448], [0.0, 8.062, -0.448], [0.0, 4.988, -0.448], [0.0, 3.089, -0.448], [1.553, 2.501, 0.448], [-1.553, 5.576, 0.448], [-1.553, 2.501, 0.448], [1.553, 5.576, 0.448], [-1.553, 4.988, 2.242], [-1.553, 3.089, 2.242], [1.553, 4.988, 2.242], [1.553, 3.089, 2.242], [0.0, 7.475, 3.138], [0.0, 5.576, 3.138], [0.0, 2.501, 3.138], [0.0, 0.602, 3.138], [0.0, 4.988, 4.931], [0.0, 3.089, 4.931], [0.0, 0.014, 4.931], [0.0, 8.062, 4.931], [-1.553, 2.498, 5.819], [1.553, 5.573, 5.84], [1.553, 2.498, 5.819], [-1.553, 5.573, 5.84], [-1.553, 3.087, 7.598], [1.553, 3.087, 7.598], [-1.553, 4.985, 7.651], [1.553, 4.985, 7.651], [0.0, 7.47, 8.48], [-0.0, 2.496, 8.48], [0.0, 5.572, 8.565], [-0.0, 0.598, 8.565], [0.0, 8.066, 10.243], [-0.0, 3.093, 10.243], [0.002, 4.984, 10.408], [-0.002, 9.958, 10.408], [-1.553, 7.459, 11.089], [1.553, 7.457, 11.09], [-1.553, 5.593, 11.329], [1.553, 5.592, 11.333], [-1.554, 3.222, 12.762], [1.553, 3.21, 12.765], [-1.553, 5.084, 13.419], [1.552, 5.069, 13.45], [0.003, 7.632, 13.847], [-0.004, 2.658, 13.848], [0.003, 4.246, 14.922], [-0.004, 9.219, 14.922], [1.553, 6.672, 14.975], [-1.554, 6.671, 14.979], [-0.001, 5.88, 16.064], [-0.0, 0.907, 16.064], [-1.553, 3.426, 16.119], [1.552, 3.422, 16.121], [-0.001, 2.641, 18.324], [-1.553, 5.146, 18.32], [1.552, 5.146, 18.321], [-0.0, 7.616, 18.325], [-0.001, 0.922, 20.568], [-1.554, 3.404, 20.566], [1.553, 3.404, 20.565], [-0.001, 5.895, 20.57], [1.551, 6.708, 21.728], [-0.001, 9.193, 21.727], [-0.001, 4.221, 21.729], [-1.553, 6.708, 21.728], [-0.001, 2.548, 22.889], [-1.555, 5.034, 22.886], [1.553, 5.034, 22.886], [-0.001, 7.522, 22.895], [-0.001, 0.807, 25.14], [-1.544, 3.312, 25.131], [1.542, 3.312, 25.131], [-0.001, 5.784, 25.13]]}}], "notes_on_the_results": {"notes": ["the search could add or remove atoms at the chemical potentials given, as if from a reservoir, and the interface energy includes what that gained; had the two crystals been their only source, with pure elements left over, the same cells would give 3.53 J/m², or less if those elements reacted in turn"]}, "run_times": ["structure search with the learned potential PET-MAD (112 atoms): 676 s on 16 vCPUs (AMD EPYC).", "r²SCAN relaxation in our DFT code (112 atoms): 159 s on 16 vCPUs (AMD EPYC).", "r²SCAN single point in our DFT code (112 atoms): 319 s on 16 vCPUs (AMD EPYC)."]}